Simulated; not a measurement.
{"formula": "FeGa2S4", "space_group": "I-42m", "property": "Bader charges", "method": {"name": "r²SCAN, with Bader's analysis of the density", "program": "our DFT code", "known_error": "In our tests on over 100 crystals, our DFT code's and VASP's mean charges of an element differed by 0.01 e in the median, and by about 0.3 e at most, in perchlorates, where our DFT code's match a calculation with all the electrons."}, "notes": ["A Bader charge is not an oxidation state: in a salt it's usually smaller, and in an alloy it also counts how the atoms share the space.", "Our own script averages the atoms' charges, and gives any maximum of the density on a bond between two like atoms of a non-metal or metalloid to those atoms.", "The remaining notes are on the crystal's structure and ground state.", "r²SCAN can choose the wrong magnetic order, or give one to a crystal that really has none."], "caution": "The crystal's structure or ground state is in some doubt; see the notes after the results.", "values": {"mean_charges_e": {"Fe": 1.08, "Ga": 1.31, "S": -0.92}, "mean_basin_volumes_Å3": {"Fe": 13.2, "Ga": 12.5, "S": 27.2}}, "structure": {"cell": {"a": 5.178, "c": 10.967}, "sites": [["Fe", "2a", 0, 0, 0], ["Ga", "4d", 0, 0.5, 0.25], ["S", "8i", 0.2437, 0.2437, 0.3759]], "relaxed_in": "r²SCAN", "starting_structure": "a calculated one from the Alexandria database"}, "ground_state": {"method": "r²SCAN", "program": "our DFT code", "energy_above_hull_meV_per_atom": 0, "magnetic_order": "antiferromagnetic"}, "notes_on_the_results": {"notes": ["The remaining notes are on the crystal's structure and ground state.", "Without a U, the gap in r²SCAN of a compound with moments on an open d shell can be several times too narrow."]}, "run_times": {"this_property": ["Our DFT code, r²SCAN single point with Bader charges (14 atoms, 128 k-points, spin-polarised): 24 s on 16 vCPUs (AMD EPYC)."]}}